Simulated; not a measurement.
{"material": "amorphous Zr₆₄Si₃₆", "family": "amorphous metals", "design": {"base": "Zr", "second": "Si", "second_percent": 36, "third": null, "third_percent": 0, "fourth": null, "fourth_percent": 0}, "nominal_atomic_percent": {"Si": 36.0, "Zr": 64.0}, "method": "One cell of this glass, which learned potentials quenched from the melt and DFT then relaxed. One cell's values scatter about the glass's. So fast a quench leaves more disorder than a real glass has, and the composition may really crystallise or unmix. VASP then calculated the cells in r²SCAN at one k-point, without spin. A cell counts as relaxed if no force is over 0.15 eV/Å. For the moduli, our DFT code relaxed the atoms of this cell further, to a tolerance of 0.01 eV/Å, in r²SCAN at one k-point, at VASP's volume and with spin treated as in VASP. No atom moved by more than 0.09 Å. Our DFT code then relaxed the atoms again under each of six strains, at ±1%. A cell gives no moduli if an atom then moves by over 0.15 Å. One k-point is coarse for a metal, so a finer mesh could move the moduli either way. The moduli are Voigt's averages, an upper bound. Neighbours are counted within the mean of their solid-angle shells, and their means are over the atoms. The mean bond length averages each kind of bond's median. The formation energy is from the elements' crystals and molecules, whose runs had their own cutoff and k-meshes, with no correction.", "check_against_measurements": {"summary": "Against measurements on amorphous metals, this method's mean error, and its root-mean-square error in a change, were: density 3% high and 9% (31 cases); Young's modulus 9% low and 17% (58 cases, and 2 with no value). Over amorphous materials of all sorts, they were 1% high and 2% for 50 bond lengths, and 1% high and 13% for 53 coordination numbers. No formation energy or thermal conductivity was compared. Magnetisations were compared almost only for alloys rich in Fe, Co and Ni. The spins start parallel, so a dilute alloy can keep a moment here and really be no ferromagnet, as Co₄₅Y₅₅ did, with 0.12 T. Moduli for which DFT relaxed the atoms under strain, as here, weren't compared with measurements. In those that were, a learned potential proposed how the atoms shift, which relaxes them less fully, and so gives stiffer values. So this record's method is probably further below measured moduli, on average, than that comparison shows.", "properties": {"density": {"bar": "missed, with an error in a change of 9%, against a bar of 5.5% and 80% for predicting no change", "least_change_taken_as_resolved": "10%"}, "Young's modulus": {"bar": "unchecked", "least_change_taken_as_resolved": "22%"}}}, "atoms_in_the_cell": {"Si": 36, "Zr": 64}, "density_g_per_cm3": 5.735, "youngs_modulus_gpa": 102.976, "mean_coordination": 11.72, "mean_bond_length_angstrom": 3.031, "formation_energy_ev_per_atom": -0.581, "bulk_modulus_gpa": 115.872, "shear_modulus_gpa": 38.086, "failures": [], "structure_from_the_learned_potential": {"cubic_cell_side_angstrom": 12.561, "positions_angstrom": {"Si": [[0.641, 10.959, 8.113], [1.967, 0.479, 4.237], [1.899, 4.523, 5.962], [0.048, 2.776, 8.791], [11.422, 4.893, 3.556], [5.394, 9.476, 1.512], [0.895, 6.237, 2.18], [6.852, 2.552, 9.816], [5.22, 0.727, 0.053], [0.482, 2.023, 1.463], [8.473, 9.432, 9.55], [7.555, 7.43, 10.787], [3.162, 5.042, 10.738], [1.172, 10.351, 1.08], [3.983, 9.02, 7.058], [3.958, 3.405, 3.386], [8.293, 0.441, 6.53], [0.019, 8.286, 0.651], [11.944, 11.797, 9.921], [8.343, 1.483, 2.13], [8.273, 7.049, 3.741], [8.565, 11.719, 1.113], [3.119, 1.252, 11.472], [6.972, 4.489, 6.546], [9.91, 5.886, 0.131], [11.486, 6.486, 7.515], [10.713, 9.88, 3.657], [9.787, 2.17, 5.726], [4.945, 6.939, 1.98], [6.967, 11.616, 4.728], [4.274, 9.183, 11.133], [3.774, 0.5, 7.591], [6.214, 5.033, 0.938], [12.489, 7.372, 9.569], [12.009, 1.108, 5.117], [2.744, 8.519, 5.018]], "Zr": [[10.667, 1.74, 10.422], [9.265, 5.015, 5.231], [8.544, 10.194, 6.592], [1.159, 3.12, 11.339], [10.595, 1.101, 0.684], [8.016, 4.674, 11.283], [7.744, 1.191, 11.975], [0.642, 0.013, 12.23], [2.804, 8.151, 0.898], [9.795, 11.307, 11.183], [8.098, 9.69, 2.962], [1.141, 8.464, 7.313], [8.802, 6.756, 8.382], [3.532, 11.223, 12.524], [3.266, 10.597, 9.094], [2.978, 7.504, 9.555], [11.808, 3.774, 6.346], [11.765, 4.233, 0.874], [4.388, 3.692, 6.019], [5.656, 11.23, 7.037], [6.072, 1.866, 7.403], [5.924, 8.648, 8.943], [0.648, 8.922, 3.347], [6.121, 12.109, 2.258], [9.553, 12.339, 4.007], [0.007, 12.183, 2.788], [3.159, 10.774, 3.029], [5.811, 5.221, 8.977], [10.648, 7.256, 2.387], [7.657, 7.346, 1.034], [8.919, 3.135, 8.158], [5.186, 0.237, 9.937], [3.126, 6.077, 3.862], [0.873, 6.204, 11.791], [10.926, 9.461, 8.472], [0.773, 9.623, 10.864], [10.686, 2.462, 3.245], [3.498, 2.875, 9.016], [6.902, 10.215, 11.84], [3.077, 1.315, 1.709], [3.15, 4.769, 1.12], [4.51, 0.833, 4.718], [2.559, 11.12, 6.077], [7.359, 2.261, 4.574], [6.933, 7.298, 6.207], [11.0, 0.445, 7.638], [1.597, 1.818, 6.653], [6.155, 5.297, 3.815], [10.268, 8.028, 5.59], [8.012, 12.259, 9.088], [5.963, 2.622, 1.862], [1.309, 5.225, 8.472], [12.038, 10.869, 5.718], [1.259, 3.179, 3.764], [5.128, 6.736, 11.751], [0.329, 6.485, 5.089], [10.862, 10.277, 1.073], [3.833, 6.416, 6.746], [10.298, 8.054, 11.317], [11.094, 4.924, 10.032], [8.714, 4.441, 2.085], [5.325, 8.829, 4.235], [1.57, 0.57, 9.381], [5.017, 3.304, 11.634]]}}, "structure_relaxed_by_dft": {"cubic_cell_side_angstrom": 12.564, "positions_angstrom": {"Si": [[0.654, 10.919, 8.1], [1.902, 0.416, 4.279], [1.891, 4.49, 5.981], [0.158, 2.754, 8.812], [11.456, 4.96, 3.531], [5.448, 9.527, 1.548], [0.859, 6.268, 2.196], [6.699, 2.596, 9.764], [5.207, 0.748, 0.056], [0.493, 2.069, 1.427], [8.501, 9.337, 9.551], [7.555, 7.373, 10.787], [3.147, 5.028, 10.717], [1.175, 10.371, 1.099], [3.991, 8.96, 7.073], [3.967, 3.376, 3.39], [8.398, 0.472, 6.552], [0.023, 8.266, 0.669], [11.946, 11.754, 9.911], [8.369, 1.544, 2.097], [8.209, 7.098, 3.775], [8.599, 11.755, 1.097], [3.114, 1.21, 11.477], [7.022, 4.503, 6.593], [9.818, 5.926, 0.165], [11.474, 6.497, 7.511], [10.696, 9.934, 3.648], [9.802, 2.222, 5.717], [4.922, 6.902, 1.945], [6.971, 11.885, 4.806], [4.233, 9.158, 11.218], [3.788, 0.424, 7.611], [6.196, 5.021, 0.931], [12.517, 7.379, 9.583], [12.029, 1.183, 5.085], [2.731, 8.503, 5.007]], "Zr": [[10.701, 1.717, 10.348], [9.286, 5.061, 5.228], [8.476, 10.148, 6.663], [1.183, 3.101, 11.365], [10.583, 1.226, 0.621], [8.007, 4.63, 11.269], [7.741, 1.185, 11.918], [0.623, 0.004, 12.204], [2.812, 8.163, 0.892], [9.781, 11.289, 11.171], [8.063, 9.763, 3.024], [1.143, 8.433, 7.29], [8.807, 6.643, 8.352], [3.583, 11.226, 0.037], [3.33, 10.573, 9.12], [2.972, 7.524, 9.551], [11.814, 3.783, 6.393], [11.771, 4.32, 0.845], [4.427, 3.738, 6.025], [5.665, 11.124, 7.019], [6.07, 1.793, 7.325], [5.905, 8.619, 8.975], [0.599, 8.949, 3.348], [6.173, 12.186, 2.27], [9.56, 12.377, 3.986], [12.511, 12.239, 2.729], [3.191, 10.773, 3.064], [5.733, 5.275, 8.986], [10.597, 7.32, 2.431], [7.601, 7.365, 1.054], [8.869, 3.049, 8.176], [5.188, 0.23, 9.958], [3.123, 6.051, 3.874], [0.927, 6.207, 11.796], [10.937, 9.429, 8.429], [0.795, 9.621, 10.899], [10.701, 2.512, 3.239], [3.54, 2.848, 9.002], [6.969, 10.15, 11.863], [3.082, 1.321, 1.728], [3.114, 4.777, 1.137], [4.474, 0.836, 4.713], [2.606, 11.062, 6.086], [7.37, 2.318, 4.547], [6.861, 7.309, 6.218], [11.055, 0.439, 7.602], [1.634, 1.803, 6.64], [6.142, 5.272, 3.811], [10.256, 8.094, 5.6], [7.999, 12.122, 9.041], [5.965, 2.61, 1.842], [1.317, 5.235, 8.494], [12.18, 10.983, 5.619], [1.259, 3.156, 3.778], [5.095, 6.688, 11.737], [0.357, 6.487, 5.127], [10.904, 10.3, 1.03], [3.737, 6.38, 6.748], [10.327, 8.042, 11.339], [11.118, 4.905, 10.053], [8.711, 4.494, 2.124], [5.304, 8.748, 4.203], [1.617, 0.507, 9.358], [4.968, 3.307, 11.67]]}}, "run_times": ["tight r²SCAN relaxation in our DFT code, 6 runs (100 atoms): 29 to 67 s each on 16 vCPUs (AMD EPYC, Intel Xeon).", "r²SCAN relaxations in our DFT code at a strain of each sign, 28 runs (100 atoms): 32 to 194 s each on 16 vCPUs (AMD EPYC, Intel Xeon)."]}